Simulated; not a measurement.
{"formula": "Sr4CoSbO8", "space_group": "Cmmm", "property": "electronic permittivity and Born charges", "method": {"name": "HSE06 perturbation theory, with the ions held, on the structure from r²SCAN+U (U = 2.3 eV on Co), in its magnetic order and averaged over that order's domains", "program": "dft", "known_error": "In our tests of HSE06 on 15 magnetic insulators, beside four in which it gave no value or didn't finish, the electronic permittivity was typically 6% from the measured one, and no crystal's mean error was much over 10%, except in two compounds of Eu, whose values were 20 and 51% too high."}, "notes": ["The indices and the reflectance, at normal incidence, hold well below the gap and above the vibrations, and the polarisability is by Clausius and Mossotti's relation. A single permittivity is a mean over directions, and the single index and the reflectance follow from the mean electronic permittivity. The principal indices are listed lowest first, and the birefringence is their spread.", "Tensors have x along a and y in the plane of a and b, and a Born tensor is that of the atom at its site's listed position, with a row for each direction of the field. An element's sites are numbered in the structure's order.", "The structure's stability wasn't tested in HSE06.", "The values leave out spin–orbit coupling.", "The remaining notes are on the crystal's structure and ground state.", "In our tests on oxides, the gap in r²SCAN with a U missed measured ones by 0.5 eV on average, and was about as often too wide as too narrow.", "r²SCAN+U can choose the wrong magnetic order, or give one to a crystal that really has none."], "values": {"electronic_permittivity": 3.85, "refractive_index": 1.96, "principal_refractive_indices": [1.926, 1.927, 2.034], "birefringence": 0.108, "reflectance_below_the_gap": 0.106, "electronic_polarisability_Å3_per_formula_unit": 22.9, "electronic_permittivity_tensor": [[3.71, 0, 0], [0, 4.14, 0], [0, 0, 3.71]], "born_charges_e": [{"site": "Sr1", "mean": 2.53, "tensor": [[2.39, 0, 0], [0, 2.84, 0], [0, 0, 2.37]]}, {"site": "Sr2", "mean": 2.46, "tensor": [[2.39, 0, 0], [0, 2.6, 0], [0, 0, 2.4]]}, {"site": "Co", "mean": 3.75, "tensor": [[3.45, 0, 0], [0, 4.32, 0], [0, 0, 3.47]]}, {"site": "Sb", "mean": 4.78, "tensor": [[5.06, 0, 0], [0, 4.27, 0], [0, 0, 5.01]]}, {"site": "O1", "mean": -2.51, "tensor": [[-1.91, 0, 0], [0, -3.7, 0], [0, 0, -1.91]]}, {"site": "O2", "mean": -2.26, "tensor": [[-1.93, 0, 0], [0, -2.91, 0], [0, 0, -1.94]]}, {"site": "O3", "mean": -2.25, "tensor": [[-2.6, 0, -0.72], [0, -1.56, 0], [-0.73, 0, -2.59]]}]}, "structure": {"cell": {"a": 5.641, "b": 12.405, "c": 5.635}, "sites": [["Sr", "4i", 0, 0.3553, 0], ["Sr", "4j", 0, 0.142, 0.5], ["Co", "2a", 0, 0, 0], ["Sb", "2c", 0.5, 0, 0.5], ["O", "4i", 0, 0.1568, 0], ["O", "4j", 0, 0.3383, 0.5], ["O", "8o", 0.2547, 0, 0.2549]], "relaxed_in": "r²SCAN+U (U = 2.3 eV on Co)", "starting_structure": "a calculated one, made by putting other elements into a structure from the Materials Project or the Crystallography Open Database and relaxing it with the learned potential PET-OMat"}, "ground_state": {"method": "r²SCAN+U", "program": "dft", "energy_above_hull_meV_per_atom": 0, "magnetic_order": "antiferromagnetic", "kind_of_order_is_decided_in_this_method": false}, "run_times": {"this_property": ["HSE06 single point (28 atoms, 12 k-points, spin-polarised): 3.8 min on 16 vCPUs (AMD EPYC).", "HSE06 DFPT permittivity and Born charges with their ground state (28 atoms, 12 k-points, further k-points of its own for the field's response, spin-polarised): 4.2 min on 32 vCPUs (AMD EPYC).", "Together these used 3.3 vCPU-hours."]}}